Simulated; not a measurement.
{"formula": "ZrP2S6", "space_group": "P4_2/m", "property": "surface energy and band edges", "of": {"face": "(2 0 1)", "termination": "S, with S at 0.74 Å beneath it as cut"}, "method": {"name": "r²SCAN on a slab, with HSE06 for the band edges that are marked so", "program": "dft", "known_error": "In our tests on ten faces, ionisation energies were on average 0.4 eV off in HSE06 and 0.8 in r²SCAN, and up to 1.1 and 1.7 too low (MgO), and seven faces' affinities 0.3 and 0.4 eV off on average, and up to 0.9 and 1.2; the surface energy is untested."}, "notes": ["The band edges given are the crystal's own.", "Broken P–P bonds may be left dangling, and a face that rebonds can have a far lower energy and other band edges.", "The surface stress is rough: in our test on one face of a metal, it went from 0.8 to 1.9 N/m with the mesh and the thickness.", "The cut isn't flat, but goes round some atoms.", "The cut breaks 2.9 Zr–S (2.61 to 2.90 Å) and 0.7 P–P (2.26 Å) bonds per nm², for the two new faces together.", "The slab is bare and stoichiometric. A learned potential (PET-OMat) chose its cut and starting positions, from which r²SCAN relaxed it, with its middle held. A reconstruction may have been missed.", "The remaining notes are on the crystal's structure and ground state.", "The gap in r²SCAN is typically 20 to 30% too narrow, by our tests."], "caution": "Some of these results are doubtful; see the notes after them.", "values": {"surface_energy_J_per_m2": 0.27, "ionisation_energy_eV": 6.29, "electron_affinity_eV": 4.39, "ionisation_energy_hse06_eV": 6.67, "electron_affinity_hse06_eV": 4.16, "work_function_eV": 5.71, "gap_at_face_eV": 0.0, "tensile_surface_stress_averaged_over_directions_N_per_m": 0.0, "outer_atoms_move_out_from_slab_middle_A": {"S": -0.2}}, "structure": {"cell": {"a": 6.8, "c": 9.548}, "sites": [["Zr", "2e", 0, 0, 0.25], ["P", "4j", 0.0554, 0.3431, 0], ["S", "4j", 0.1807, 0.8405, 0], ["S", "8k", 0.207, 0.3066, 0.1791]], "relaxed_in": "r²SCAN", "starting_structure": "a calculated one from the Materials Project", "slab": {"atoms": 108, "thickness_A": 19.2, "surface_cell": {"a": 6.8, "b": 20.27, "gamma": 90.0}}}, "ground_state": {"method": "r²SCAN", "program": "dft", "energy_above_hull_meV_per_atom": 0, "magnetic_order": "none"}, "notes_on_the_results": {"notes": ["The face has states of its own at the Fermi level. Moments or a larger reconstruction could open a gap and lower the energy.", "HSE06 was run on a mesh that is coarse for a slab with no gap, so its band edges are less sure."]}, "run_times": {"this_property": ["The learned potential PET-OMat, first guess at the structure, which DFT may not use (18 atoms): 11 s on 4 vCPUs (AMD EPYC).", "The learned potential PET-OMat, screening and relaxations of candidate slabs, 3 runs (at most 128 atoms): from 77 s (1 face) to 9.4 min (14 faces) on 16 vCPUs (AMD EPYC), summing to 12 min.", "r²SCAN relaxation in a fixed cell, 8 runs (cell with vacuum): from 22 s (36 atoms, 6 k-points, 7 steps) to 3.1 min (108 atoms, 12 k-points, 7 steps) on 16 vCPUs (AMD EPYC), summing to 8.4 min.", "r²SCAN single point, 11 runs: from 10 s (36 atoms, 9 k-points, cell with vacuum) to 2.3 min (108 atoms, 24 k-points, cell with vacuum) on 16 vCPUs (AMD EPYC), summing to 8.5 min.", "r²SCAN single point (18 atoms, 30 k-points): 12 s on 4 vCPUs (AMD EPYC).", "HSE06 single point with band energies (18 atoms, 32 k-points, bands at 2 k-points): 41 s on 16 vCPUs (AMD EPYC).", "r²SCAN single point with band energies, 2 runs (18 atoms, bands at 1 k-point): 9 s (3×3×3 k-mesh) and 10 s (32 k-points) on 4 vCPUs (AMD EPYC).", "r²SCAN single point with band energies (54 atoms, 6 k-points, bands at 17 k-points, cell with vacuum): 37 s on 16 vCPUs (AMD EPYC).", "HSE06 single point, 2 runs (36 atoms, cell with vacuum): 7.8 min (9 k-points) and 11 min (4 k-points) on 16 vCPUs (AMD EPYC).", "HSE06 single point (72 atoms, 3 k-points, cell with vacuum): 35 min on 32 vCPUs (AMD EPYC).", "Together these used 32 vCPU-hours.", "These runs were for 3 cuts of its faces together."]}}